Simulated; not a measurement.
{"formula": "TiRhPtZn", "space_group": "F-43m", "property": "orbital make-up of the electronic states", "method": {"name": "r²SCAN, with Löwdin's projections of the states", "program": "our DFT code", "known_error": "In our tests on 61 crystals, our DFT code and VASP agreed within 0.05 eV on a centre and 1 point on a share nine times in ten, but another choice of orbitals often changes a share by 10 to 60% of itself, and typically moves a centre by 0.1 eV, or by 0.3 for an early metal's d and 0.7 for a metal's p."}, "notes": ["Our DFT code projects the states on free atoms' orbitals, made orthogonal by Löwdin's method, and our own script averages over energy, so counts and shares are approximate.", "A shell's centre is the mean energy of the middle 80% of its filled states, over all its element's atoms, and its marks are the means around their 10% and 90% points. Its count includes its share of the bonds, so a formally empty shell has one too.", "In our tests against measurement (in arXiv:1505.05245 and arXiv:2007.11150), r²SCAN put the d states of Zn and Cd 1.6 to 3.2 eV too high.", "Energies are from the Fermi level, and states are counted down to −12 eV, or −17 for Ti 3d and Zn 3d. A shell may have gaps between its marks, so its centre is a mean and needn't be a level. Weight in a distant band can pull a mark far out, and the centre too.", "Densities of states are of both spins, and are converged to about 5%, except beside narrow peaks and in dips. Those at the Fermi level are averaged over about 0.1 eV, so beside a steep edge they take in its tail.", "The rest of the states lies in shells that aren't named, such as most elements' outer s, or in no orbital, as between the atoms. Most metals' empty p shells aren't projected on, so their neighbours' counts and shares take in part of that weight.", "These states are calculated without spin–orbit coupling, which would split Pt 5d."], "values": {"filled_shells": {"Ti 3d": {"electrons_per_atom": 2.8, "centre_eV": -3.08, "lower_mark_eV": -5.9, "upper_mark_eV": -0.5}, "Rh 4d": {"electrons_per_atom": 8.5, "centre_eV": -3.05, "lower_mark_eV": -5.4, "upper_mark_eV": -1.6}, "Pt 5d": {"electrons_per_atom": 9.0, "centre_eV": -4.39, "lower_mark_eV": -6.2, "upper_mark_eV": -2.4}, "Zn 3d": {"electrons_per_atom": 10.0, "centre_eV": -7.66, "lower_mark_eV": -7.8, "upper_mark_eV": -6.6}}, "states_at_the_fermi_level_per_eV_per_atom": 0.8, "mean_states_per_eV_per_atom_in_ranges_from_the_fermi_level": {"−1.5 to 0 eV": 0.33, "−0.3 to 0 eV": 0.66, "0 to 0.3 eV": 0.81, "0 to 1.5 eV": 1.1}, "shares_at_the_fermi_level_percent": {"Rh 4d": 35, "Ti 3d": 30, "Pt 5d": 14, "the rest": 21}, "states_at_the_fermi_level_per_eV_per_atom_of_its_element": {"Ti 3d": 0.94, "Rh 4d": 1.12, "Pt 5d": 0.45, "Zn 3d": 0.008}}, "structure": {"cell": {"a": 6.124}, "sites": [["Ti", "4a", 0, 0, 0], ["Rh", "4c", 0.25, 0.25, 0.25], ["Pt", "4d", 0.75, 0.75, 0.75], ["Zn", "4b", 0.5, 0.5, 0.5]], "relaxed_in": "r²SCAN", "starting_structure": "a calculated one from the Alexandria database"}, "ground_state": {"method": "r²SCAN", "program": "our DFT code", "energy_above_hull_meV_per_atom": 64, "magnetic_order": "none"}, "notes_on_the_results": {"notes": ["Within 1.5 eV of the Fermi level the density of states, per eV and atom and averaged over about 0.1 eV, is highest (2.04) at +1.40 eV. Within 1.5 eV of the Fermi level it is lowest (0.082) at −0.65 eV."]}, "run_times": {"this_property": ["Our DFT code, r²SCAN single point with density of states (4 atoms, 10×10×10 k-mesh, 19×19×19 k-mesh for the density of states): 24 s on 4 vCPUs (Intel Xeon)."]}}